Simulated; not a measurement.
{"formula": "Ta3SeCl7", "space_group": "P3m1", "property": "one free layer's structure and bands, and the energy to peel it off the crystal", "method": {"name": "r²SCAN+rVV10", "program": "dft", "known_error": "In our tests its exfoliation energies lay within the wide scatter of measurements for three crystals and 35% under the one measurement for a fourth, the gaps of 11 monolayers were on average a fifth narrower than tunnelling spectra give on a substrate (which itself narrows them), and the ionisation energies of three dichalcogenides were within 0.15 eV of the usual values on a substrate, so that with the narrow gaps their affinities came out 0.4 to 0.6 eV too large, while wide-gap BN's ionisation energy was 1.5 eV too small."}, "notes": ["A layer's two faces differ, and the crystal's layers all point one way, so the free layer's energy includes that of the field across it, which the crystal lacks.", "The layer is polar, so its ionisation energies and affinities are for its lower face and then its upper one, by the heights in its structure.", "The layer's values leave out spin–orbit coupling, which can narrow a gap by several tenths of an eV, and move its edges, where they have Ta states.", "The shortest contact between the crystal's layers is Se–Cl.", "The layer was relaxed with about 14 Å of vacuum between its images, keeping its symmetry, and wasn't tested for distortions or unstable vibrations. Its cell is converged to about 0.3% by its stress, with any steps made between relaxations in fixed cells.", "The space group and the ground state are the bulk crystal's, as are the sizes of the errors in the later notes, though their warnings about the method hold for the layer too."], "caution": "Some of these results are doubtful; see the notes after them.", "values": {"exfoliation_energy_meV_per_Å2": 14.5, "exfoliation_energy_meV_per_atom": 53, "layer_band_gap_eV": 1.09, "layer_gap_is_direct": true, "layer_valence_top_at": "M", "layer_conduction_bottom_at": "M", "layer_ionisation_energy_eV": [5.01, 5.72], "layer_electron_affinity_eV": [3.92, 4.62], "layer_step_in_vacuum_level_eV": 0.71, "layer_magnetic_order": "none", "layer_thickness_between_outermost_nuclei_Å": 3.51, "layer_strain_when_freed_percent": 0.0, "layer_spacing_in_the_crystal_Å": 6.28, "shortest_contact_between_layers_Å": 3.43}, "structure": {"free_layer": {"layer_group_in_its_standard_setting": "p3m1", "cell": {"a": 6.795, "b": 6.795, "gamma": 120.0}, "columns": ["element", "x", "y", "height_Å"], "atoms": [["Ta", 0.1949, 0.3899, -0.168], ["Ta", 0.1949, 0.8051, -0.168], ["Ta", 0.6101, 0.8051, -0.168], ["Se", 0.3333, 0.6667, 1.756], ["Cl", 0.5003, 0.0006, -1.756], ["Cl", 0.5003, 0.4997, -1.756], ["Cl", 0.9993, 0.4997, -1.756], ["Cl", 0.0, 0.0, -1.52], ["Cl", 0.3353, 0.1677, 1.122], ["Cl", 0.8323, 0.1677, 1.122], ["Cl", 0.8323, 0.6647, 1.122]], "relaxed_in": "r²SCAN+rVV10"}, "bulk_crystal": {"cell": {"a": 6.795, "c": 6.278}, "sites": [["Ta", "3d", 0.1385, 0.8615, 0], ["Se", "1a", 0, 0, 0.3041], ["Cl", "1b", "1/3", "2/3", 0.7842], ["Cl", "3d", 0.5002, 0.4998, 0.2094], ["Cl", "3d", 0.8317, 0.1683, 0.7506]], "relaxed_in": "r²SCAN+rVV10", "starting_structure": "a calculated one from the Alexandria database"}}, "ground_state": {"method": "r²SCAN+rVV10", "program": "dft", "energy_above_hull_meV_per_atom": 0, "magnetic_order": "none"}, "notes_on_the_results": {"notes": ["Where the edges lie is less sure than the gap, since other valleys may come close.", "The layer's gap in HSE06 isn't given, since that is set up only for a layer with a gap of its own whose two faces' vacuum levels differ by under 0.5 eV.", "In the DFT code's r²SCAN+rVV10, with no dipole correction, the layer's gap is 1.10 eV with spin–orbit coupling and 1.10 eV without. Without the dipole correction, the field of the layer's images can move both these results, so neither can be set against the 1.09 eV that it has with that correction.", "The gap with spin–orbit coupling isn't given as a value, since its run lacks a dipole correction.", "The remaining notes are on the crystal's structure and ground state.", "At its size, the gap in r²SCAN+rVV10 is typically 20 to 40% too narrow, by our tests, and can be under half the real one."]}, "run_times": {"this_property": ["r²SCAN+rVV10 single point, 9 runs (11 atoms): from 11 s to 30 s (both of those: 80 k-points) on 4 vCPUs (Intel Xeon), summing to 2.8 min.", "r²SCAN+rVV10 single point, 2 runs (11 atoms, 80 k-points): 8 to 13 s each on 16 vCPUs (Intel Xeon).", "r²SCAN+rVV10 relaxation in a fixed cell, 2 runs (11 atoms, 16 k-points, cell with vacuum): 30 s (6 steps) and 32 s (5 steps) on 4 vCPUs (Intel Xeon).", "r²SCAN+rVV10 single point with band energies, 4 runs (11 atoms, 16 k-points, cell with vacuum): from 18 s (bands at 10 k-points) to 38 s (bands at 14 k-points) on 4 vCPUs (Intel Xeon), summing to 1.7 min.", "r²SCAN+rVV10+SOC single point with band energies (11 atoms, 9 k-points, bands at 7 k-points, cell with vacuum): 16 s on 16 vCPUs (Intel Xeon).", "Together these used 32 vCPU-minutes."]}}